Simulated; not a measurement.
{"formula": "SrAmO4", "space_group": "Pbcm", "property": "effective masses", "method": {"name": "r²SCAN without spin–orbit coupling or phonons, as the bare bands' conductivity masses, averaged over each edge's carriers at 300 K", "program": "The DFT code and BoltzTraP2 26.3.1"}, "notes": ["A carrier's mass is the harmonic mean over directions.", "The distance to the next band is the least at one k-point, among the states within 0.1 eV of the edge.", "A density-of-states mass is that of one band with both spins which would hold as many carriers.", "The moments are held in their order, which a real crystal may have lost at 300 K. Another order, even of nearly the same energy, can halve or double a heavy mass.", "In reality an actinide's 5f bands are much changed by spin–orbit coupling and by correlation, which are left out, so the figures for any edge that is made of them are only a rough guide.", "Coordinates of k are in the reciprocal axes of the conventional cell.", "The remaining notes are on the crystal's structure and ground state.", "Nearly all the compounds of Am from which the hull is built are copies of like elements' compounds, so a missing competing phase is likelier than usual.", "A partly filled 5f shell has several states in r²SCAN, and a calculation can end in one that is up to 0.1 eV per atom above the lowest, with another gap and another ranking of the magnetic orders. In our tests against measurement, r²SCAN bound trivalent americium too weakly, by about 0.8 eV for each Am atom, and tetravalent by 0.4. So it can make americium divalent where it really isn't.", "r²SCAN puts the filled 5f levels of americium too high and the empty ones too low, so the real gap may be much wider than r²SCAN's, as it was by 1.5 to 2 eV in our tests of three dioxides.", "r²SCAN can choose the wrong magnetic order, or give one to a crystal that really has none."], "caution": "Some of these results are doubtful; see the notes after them.", "structure": {"cell": {"a": 5.375, "b": 8.003, "c": 8.103}, "sites": [["Sr", "4d", 0.4661, 0.2019, 0.25], ["Am", "4a", 0, 0, 0], ["O", "4c", 0.172, 0.25, 0], ["O", "4d", 0.1369, 0.5432, 0.25], ["O", "8e", 0.3018, 0.5766, 0.579]], "relaxed_in": "r²SCAN", "starting_structure": "a guess, made by putting other elements into another crystal's structure, with its cell estimated from like compounds, by learned potentials and a fit to DFT's volumes"}, "values": {"electron_mass_mₑ": 3.4, "electron_masses_by_direction_mₑ": {"along a": 1.7, "along b": 5.9, "along c": 7.8}, "electron_density_of_states_mass_mₑ": 3.1, "effective_density_of_conduction_states_at_300_K_per_cm3": 1.3e+20, "conduction_bottom_at": "zone-boundary point k = (0.5, 0, 0)", "distance_to_the_next_conduction_band_of_its_spin_eV": 0.0, "distance_to_the_conduction_bottom_of_the_other_spin_eV": 1.41, "hole_mass_mₑ": 3.8, "hole_masses_by_direction_mₑ": {"along b": 2.2, "along c": 5.6, "along a": 6.0}, "hole_density_of_states_mass_mₑ": 2.5, "effective_density_of_valence_states_at_300_K_per_cm3": 9.7e+19, "valence_top_at": "zone-boundary point k = (0.5, 0, 0)", "distance_to_the_next_valence_band_of_its_spin_eV": 0.0, "distance_to_the_valence_top_of_the_other_spin_eV": 1.08}, "ground_state": {"method": "r²SCAN", "program": "dft", "energy_above_hull_meV_per_atom": 26, "magnetic_order": "ferromagnetic"}, "notes_on_the_results": {"notes": ["The gap of these bands, 0.25 eV, is well under HSE06's, 1.66, so their edges may be other states than the real ones, or have other shapes.", "The remaining notes are on the crystal's structure and ground state.", "The ground state's moments on americium are the spins alone, without the orbital moments that spin–orbit coupling brings. The real moments on americium, and their order, may be quite different, or they may vanish."], "on_the_method": {"known_error": "We have no test on magnets or on bands as narrow as its electrons' and holes', whose masses depend strongly on the functional, and whose real carriers often hop as small polarons."}}, "run_times": {"this_property": ["r²SCAN single point with band energies, 7 runs (24 atoms, 128 k-points, spin-polarised): from 44 s (bands at 36 k-points) to 3.5 min (bands at 247 k-points) on 16 vCPUs, summing to 13 min.", "BoltzTraP2, band interpolation and Boltzmann transport (24 atoms, 10 bands, 486 irreducible k-points): 23 s on 4 vCPUs (AMD EPYC).", "Together these used 3.4 vCPU-hours."]}}